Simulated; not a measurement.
{"formula": "NaTi2N3", "space_group": "Cmcm", "property": "relaxed structure and formation energy", "method": {"name": "r²SCAN", "program": "dft", "known_error": "On compounds other than oxides and halides in our tests, it missed measured formation enthalpies by 0.06 eV per atom and volumes by 1.6% on average. Its competing phases and elements may have used any of our builds. Put on one zero, their energies agreed within 0.13 meV per atom in nine of ten, but about one magnetic run in fifty ended in another state."}, "notes": ["A learned potential took the relaxation's first steps, and DFT finished it. No distortion of lower symmetry was looked for, except any that an order of spins or orbitals brings, so the crystal may be unstable against one.", "The hull is built from a list of measured and predicted phases of these elements, in the same method. Most of those were relaxed by a learned potential and then loosely by DFT, which in a few left the potential's cell as it was.", "In our tests the cohesive energies of 22 transition metals missed by 0.4 eV per atom on average, and a compound carries its elements' errors in proportion.", "A label such as N1 counts that element's sites, in the structure's order.", "The formation energy is relative to bcc Na, ω-Ti (lower in r²SCAN than its usual form) and N₂ molecules."], "caution": "Some of these results are doubtful; see the notes after them.", "structure": {"cell": {"a": 10.39, "b": 6.653, "c": 4.233}, "sites": [["Na", "4c", 0, 0.1331, 0.25], ["Ti", "8g", 0.1677, 0.6571, 0.25], ["N", "4c", 0, 0.7557, 0.25], ["N", "8g", 0.1952, 0.3609, 0.25]], "relaxed_in": "r²SCAN", "before_relaxation": {"source": "a calculated one, made by putting other elements into a structure from the Materials Project or the Crystallography Open Database and relaxing it with the learned potential PET-OMat", "space_group": "Cmcm", "cell": {"a": 10.497, "b": 6.674, "c": 4.264}, "sites": [["Na", "4c", 0, 0.1338, 0.25], ["Ti", "8g", 0.168, 0.656, 0.25], ["N", "4c", 0, 0.7526, 0.25], ["N", "8g", 0.1948, 0.3597, 0.25]]}}, "values": {"formation_energy_eV_per_atom": -1.427, "energy_above_hull_meV_per_atom": 73, "cohesive_energy_eV_per_atom": 5.56, "band_gap_eV": 0.26, "gap_is_direct": true, "least_direct_gap_eV": 0.26, "density_g_per_cm3": 3.65, "volume_Å3_per_atom": 12.19, "magnetic_order": "none", "dimensions_of_bonding": 3, "is_polar": false, "nearest_neighbours_Å": {"Ti–N": 1.86, "Na–N": 2.24}, "neighbours": {"Na": "5 N (2 at 2.24, 1 at 2.51 and 2 at 2.53 Å)", "Ti": "5 N at 1.86 to 2.14 Å, 5 Ti (2 at 2.97, 2 at 2.99 and 1 at 3.48 Å) and 3 Na (2 at 3.08 and 1 at 3.46 Å)", "N1": "2 Ti at 1.86 Å (139° apart) and 3 Na (2 at 2.24 and 1 at 2.51 Å)", "N2": "4 Ti (1 at 1.97, 1 at 1.99 and 2 at 2.14 Å) and 1 Na at 2.53 Å"}, "shortest_distances_of_other_pairs_Å": {"Na–Na": 2.76}, "lowest_mixture_of_other_formulas": [{"formula": "NaTi3N4", "space_group": "P6_3/mmc", "share_of_atoms": 0.833, "formation_energy_eV_per_atom": -1.595, "structure_is_by_analogy": true}, {"formula": "Na2TiN2", "space_group": "C2/c", "share_of_atoms": 0.104, "formation_energy_eV_per_atom": -0.905, "structure_is_from": "our own calculations"}, {"formula": "NaN2", "space_group": "P4/mmm", "share_of_atoms": 0.062, "formation_energy_eV_per_atom": -0.142, "structure_is_from": "OQMD"}], "energy_above_that_mixture_meV_per_atom": 5}, "notes_on_the_results": {"notes": ["With a gap as narrow as this crystal's, r²SCAN can put the wrong valley lowest, as it does in Ge.", "Through its 5 N, Na shares edges with 2 Na and 4 Ti, and corners with 2 Na (Na–N–Na 141°) and 6 Ti. Through its 5 N, Ti shares edges with 2 Na and 4 Ti, and corners with 3 Na and 5 Ti (Ti–N–Ti 139 to 163°).", "The crystal lies 73 meV per atom above another structure of this formula, one from our own calculations in space group P-3m1. That structure has a formation energy of −1.500 eV per atom and 10.6 Å³ per atom, and is listed with 6 atoms in its primitive cell. On its own mesh of k-points, that structure's gap is 1.4 eV in r²SCAN.", "The relaxed crystal is itself among the listed phases, one built by analogy with a form of LiTi₂N₃.", "No lower state came from starting with parallel or opposed spins.", "The band gap is direct, at Γ.", "In r²SCAN, a gap as narrow as this crystal's is often half the real one, or less."]}, "run_times": {"relaxation_and_ground_state": ["r²SCAN single point, 6 runs (12 atoms): from 6 s (80 k-points, light settings) to 18 s (80 k-points, spin-polarised, light settings) on 4 vCPUs, summing to 66 s.", "r²SCAN relaxation (12 atoms, 120 k-points, 6 steps): 15 s on 4 vCPUs (Intel Xeon 6975P-C).", "r²SCAN single point with band energies, 2 runs (12 atoms, 150 k-points): 9 s (bands at 5 k-points) and 30 s (bands at 138 k-points) on 4 vCPUs (Intel Xeon).", "Together these used 8.0 vCPU-minutes."]}}